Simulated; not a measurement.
{"formula": "Na3Cr2H9", "space_group": "P-3m1", "property": "refractive index and optical absorption", "method": {"name": "r²SCAN by independent particles, moved to HSE06's gap, without excitons, local fields, phonons or spin–orbit coupling", "program": "dft", "known_error": "We have no test on magnets, and in our tests on 54 other crystals with direct gaps over 1.2 eV, it missed the refractive index measured below the gap by 3% on average."}, "notes": ["In a magnet one shift for all transitions is crude, and those within an ion's own shell, which colour many such crystals, are missing.", "HSE06 can open a false gap in a magnetic chalcogenide, pnictide or intermetallic compound of V, Cr, Fe, Co or Ni that is really a metal, or make a real gap far too wide: in one of our tests three times the measured one.", "The onsets share the error of HSE06's gap. In our tests on 44 magnetic insulators of 3d metals, HSE06 missed the measured gap, mostly an edge of absorption, by 0.7 eV on average, and was usually too wide.", "The remaining notes are on the crystal's structure and ground state.", "r²SCAN can choose the wrong magnetic order, or give one to a crystal that really has none."], "caution": "The crystal's structure or ground state is in some doubt; see the notes after the results.", "structure": {"cell": {"a": 5.138, "c": 6.403}, "sites": [["Na", "1a", 0, 0, 0], ["Na", "2d", "1/3", "2/3", 0.3679], ["Cr", "2d", "1/3", "2/3", 0.8522], ["H", "3e", 0.5, 0, 0], ["H", "6i", 0.1843, 0.8157, 0.6952]], "relaxed_in": "r²SCAN", "starting_structure": "a calculated one from the Alexandria database"}, "values": {"refractive_index_at_long_wavelengths": 1.81, "electronic_permittivity": 3.29, "refractive_index_at_589_nm": 1.86, "refractive_index_at_589_nm_by_polarisation": {"across c": 1.87, "along c": 1.84}, "birefringence_at_long_wavelengths": 0.022, "birefringence_at_589_nm": 0.026, "abbe_number": 25, "onset_of_direct_absorption_at_1_per_μm_eV": 5.06, "onset_above_band_gap_eV": 0.32, "onset_of_direct_absorption_at_10_per_μm_eV": 5.38, "direct_absorption_at_589_nm_per_μm": 0, "efficiency_of_an_ideal_solar_cell_0.5_μm_thick_by_direct_absorption_percent": 0.0}, "ground_state": {"method": "r²SCAN", "program": "dft", "energy_above_hull_meV_per_atom": 3, "magnetic_order": "antiferromagnetic"}, "notes_on_the_results": {"notes": ["Every transition is moved up by 1.65 eV, which makes the least direct gap 5.02 eV, as in HSE06. The band gap in HSE06 is 4.74 eV, and without phonons nothing is absorbed between the two.", "The transition across r²SCAN's least direct gap, at H, is weak: its Kane energy 2|p|²/m is 0.25 eV, as a mean over polarisations (0.26 across c and 0.21 along c). That is summed over the 3 transitions within about 0.03 eV of the lowest. The first transition at that point whose mean Kane energy is 1 eV or more lies 1.72 eV higher.", "The polarisations' onsets lie close together: their spread, from where one reaches 1 per μm to where all do, is 0.02 eV.", "Up to 12 eV, the mean ε₂, smoothed by 0.1 eV, has peaks of 3.2 at 5.6 eV, 7.6 at 6.6 eV, 3.7 at 8.0 eV and 3.4 at 10.4 eV.", "The remaining notes are on the crystal's structure and ground state.", "Without a U, the gap in r²SCAN of a compound with moments on an open d shell can be several times too narrow."]}, "run_times": {"this_property": ["HSE06 single point with band energies (14 atoms, 36 k-points, bands at 4 k-points, spin-polarised): 22 s on 16 vCPUs (AMD EPYC).", "r²SCAN single point with independent-particle optics (14 atoms, 288 k-points, 78 bands, k·p interpolation between the k-points, spin-polarised): 46 s on 4 vCPUs (AMD EPYC).", "r²SCAN single point with independent-particle optics (14 atoms, 288 k-points, 1 k-point for the optics, 31 empty bands, spin-polarised): 30 s on 4 vCPUs (AMD EPYC).", "Together these used 11 vCPU-minutes."]}}